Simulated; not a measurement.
{"material": "amorphous Fe₆₈P₂₃Co₉", "nominal_atomic_percent": {"Co": 9.0, "Fe": 68.0, "P": 23.0}, "how_its_cells_were_made": "The learned potential PET-OMat-S 1.0 cooled 4 melts of about 100 atoms (starting temperature 1500 to 1700 K) at 17 to 19 K/ps, with its pressure corrected to DFT's, to 45% of their starting temperature, and then to 300 K in a few ps. VASP, in r²SCAN at one k-point, with collinear spin from a ferromagnetic start, then relaxed each glass's atoms and volume at 0 K. So fast a quench leaves more disorder than a real glass has, and the composition may really crystallise or unmix.", "cell": "Number 1 of 4. One cell's values scatter about the glass's.", "atoms_in_the_cell": {"Co": 9, "Fe": 68, "P": 23}, "structure": {"method": "A learned potential's quench, relaxed in r²SCAN by VASP.", "cubic_cell_side_angstrom": 10.532, "positions_angstrom": {"Co": [[2.9, 5.42, 6.14], [2.85, 1.39, 5.5], [2.47, 8.5, 3.03], [6.29, 0.14, 3.33], [8.8, 0.92, 3.46], [2.96, 2.95, 3.53], [0.76, 3.91, 2.46], [7.2, 4.9, 5.29], [6.03, 1.66, 9.89]], "Fe": [[7.27, 9.84, 9.97], [8.14, 9.07, 4.21], [1.92, 10.46, 10.27], [4.83, 1.36, 7.03], [8.88, 2.46, 5.7], [8.6, 1.54, 10.09], [10.29, 0.68, 1.27], [6.96, 0.54, 5.69], [8.81, 7.39, 2.63], [8.79, 3.22, 1.82], [0.66, 6.61, 7.14], [1.47, 7.56, 5.02], [1.12, 3.94, 7.63], [7.1, 6.98, 6.48], [7.1, 3.65, 0.12], [4.56, 10.33, 9.29], [0.39, 8.5, 1.09], [5.78, 5.81, 10.48], [4.9, 4.55, 3.98], [9.43, 4.09, 9.62], [7.99, 9.23, 7.05], [7.4, 2.8, 7.94], [1.73, 3.87, 10.14], [2.12, 2.01, 1.22], [1.11, 1.28, 3.65], [4.25, 3.47, 10.47], [0.03, 9.02, 6.61], [2.56, 5.46, 3.79], [9.05, 0.69, 7.76], [9.38, 7.16, 5.11], [8.22, 5.87, 0.33], [7.4, 7.6, 9.0], [0.43, 1.79, 9.29], [1.39, 8.19, 9.1], [2.77, 1.86, 8.59], [3.31, 8.75, 0.75], [1.16, 3.35, 5.12], [4.93, 2.22, 2.11], [0.49, 6.6, 3.1], [1.88, 9.86, 5.17], [3.53, 0.48, 3.1], [5.14, 3.98, 6.68], [3.43, 4.57, 8.52], [2.92, 10.12, 7.43], [4.34, 9.89, 5.18], [4.63, 6.64, 2.18], [9.78, 9.69, 9.69], [0.69, 5.95, 0.56], [2.99, 7.8, 6.78], [4.95, 1.91, 4.57], [3.08, 4.53, 1.67], [7.51, 5.26, 8.42], [6.56, 6.94, 4.04], [5.08, 6.48, 8.12], [3.3, 6.33, 10.23], [5.48, 10.32, 1.12], [9.9, 6.93, 9.39], [7.26, 5.27, 2.53], [8.32, 9.89, 1.68], [0.72, 1.4, 6.6], [9.24, 4.94, 6.68], [10.47, 9.32, 3.49], [5.47, 9.08, 7.49], [7.07, 2.82, 3.5], [3.99, 7.41, 4.57], [6.64, 7.99, 1.62], [5.37, 8.12, 10.19], [9.27, 4.84, 4.11]], "P": [[9.91, 2.71, 3.75], [9.39, 0.14, 5.48], [3.62, 8.28, 8.88], [3.95, 1.27, 0.22], [2.31, 6.76, 1.77], [0.05, 2.85, 0.66], [1.42, 5.8, 8.99], [0.63, 5.49, 5.25], [5.38, 4.41, 1.74], [6.27, 8.83, 5.34], [6.74, 0.51, 8.13], [9.08, 7.24, 7.41], [9.66, 2.88, 7.73], [7.26, 1.41, 1.55], [4.71, 8.92, 2.82], [5.64, 3.92, 8.83], [1.63, 10.26, 2.06], [0.84, 10.37, 8.26], [5.12, 5.99, 5.88], [9.59, 5.32, 1.95], [8.66, 8.1, 0.36], [3.08, 3.2, 6.61], [6.66, 2.81, 5.77]]}}, "density": {"method": "The volume that VASP's r²SCAN gave after the learned potential's quench.", "known_error": "Against 31 measured amorphous metals it was 3% high on average, and its root-mean-square error in a change was 9%.", "g_per_cm3": 7.16}}